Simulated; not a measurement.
{"formula": "Mg6ZrO8", "space_group": "Fm-3m", "property": "refractive index and optical absorption", "method": {"name": "r²SCAN by independent particles, moved to HSE06's gap, without excitons, local fields, phonons or spin–orbit coupling", "program": "dft", "known_error": "In our tests on 54 crystals with direct gaps over 1.2 eV, it missed the refractive index measured below the gap by 3% on average, while Abbe numbers were about a quarter too high, and absorption near the edge was often only half the measured."}, "notes": ["The onsets share the error of HSE06's gap. In our tests on 19 crystals other than halides to which it gave over 6 eV, HSE06 missed the measured gap, mostly an edge of absorption, by 0.65 eV on average, and was usually too narrow.", "The remaining notes are on the crystal's structure and ground state.", "The gap in r²SCAN is typically 20 to 30% too narrow, by our tests."], "structure": {"cell": {"a": 8.577}, "sites": [["Mg", "24d", 0, 0.25, 0.25], ["Zr", "4a", 0, 0, 0], ["O", "8c", 0.25, 0.25, 0.25], ["O", "24e", 0.2404, 0, 0]], "relaxed_in": "r²SCAN", "starting_structure": "a guess, made by putting other elements into a structure that a learned potential had relaxed, and scaling its cell"}, "values": {"refractive_index_at_long_wavelengths": 1.77, "electronic_permittivity": 3.14, "refractive_index_at_589_nm": 1.79, "abbe_number": 52, "onset_of_direct_absorption_at_1_per_μm_eV": 6.28, "onset_above_band_gap_eV": 0.07, "onset_of_direct_absorption_at_10_per_μm_eV": 6.62, "direct_absorption_at_589_nm_per_μm": 0, "efficiency_of_an_ideal_solar_cell_0.5_μm_thick_by_direct_absorption_percent": 0.0}, "ground_state": {"method": "r²SCAN", "program": "dft", "energy_above_hull_meV_per_atom": 139, "magnetic_order": "none"}, "notes_on_the_results": {"notes": ["Every transition is moved up by 0.88 eV, which makes the least direct gap 6.27 eV, as in HSE06. The band gap in HSE06 is 6.21 eV, and without phonons nothing is absorbed between the two.", "The transition across r²SCAN's least direct gap, at Γ, is allowed: its Kane energy 2|p|²/m is 7.20 eV, as a mean over polarisations. That is summed over the 3 transitions within about 0.03 eV of the lowest.", "Up to 13 eV, the mean ε₂, smoothed, has peaks of 2.2 at 6.9 eV, 4.3 at 8.4 eV, 5.0 at 10.4 eV and 3.5 at 11.5 eV."]}, "run_times": {"this_property": ["HSE06 single point with band energies (15 atoms, 3×3×3 k-mesh, bands at 1 k-point): 12 s on 16 vCPUs (AMD EPYC).", "r²SCAN single point with independent-particle optics, 2 runs (15 atoms, 5×5×5 k-mesh): 8 s (1 k-point for the optics, 31 empty bands) and 53 s (44 empty bands) on 4 vCPUs (AMD EPYC).", "Together these used 7.3 vCPU-minutes."]}}